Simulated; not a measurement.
{"formula": "Sr5Ta4O15", "space_group": "P-3c1", "property": "electronic permittivity and Born charges", "method": {"name": "HSE06 perturbation theory, with the ions held, on the structure from r²SCAN", "program": "dft", "known_error": "In our tests of HSE06 on 19 crystals without moments, the electronic permittivity was typically 2% from the measured one, and at worst 35% too low."}, "notes": ["Those differ slightly, which adds to the error of any difference between the runs, and can by itself fail a check.", "The indices and the reflectance, at normal incidence, hold well below the gap and above the vibrations, and the polarisability is by Clausius and Mossotti's relation. A single permittivity is a mean over directions, and the single index and the reflectance follow from the mean electronic permittivity. The principal indices are listed lowest first, and the birefringence is their spread.", "Tensors have x along a and y in the plane of a and b, and a Born tensor is that of the atom at its site's listed position, with a row for each direction of the field. An element's sites are numbered in the structure's order.", "The structure's stability wasn't tested in HSE06.", "The values leave out spin–orbit coupling.", "The remaining notes are on the crystal's structure and ground state.", "In a wide-gap oxide of Ti, V, Nb, Ta, Mo or W, the gap in r²SCAN is typically 0 to 15% below the measured edge of absorption, by our tests."], "caution": "Some of these results are doubtful; see the notes after them.", "structure": {"cell": {"a": 5.661, "c": 23.057}, "sites": [["Sr", "2a", 0, 0, 0.25], ["Sr", "4d", "1/3", "2/3", 0.0281], ["Sr", "4d", "1/3", "2/3", 0.3601], ["Ta", "4c", 0, 0, 0.0921], ["Ta", "4d", "1/3", "2/3", 0.1978], ["O", "6f", 0.4594, 0, 0.25], ["O", "12g", 0.1012, 0.3317, 0.4439], ["O", "12g", 0.1209, 0.3304, 0.6546]], "relaxed_in": "r²SCAN", "starting_structure": "a calculated one from the Materials Project"}, "values": {"electronic_permittivity": 3.99, "refractive_index": 2.0, "principal_refractive_indices": [1.927, 2.032, 2.032], "birefringence": 0.105, "reflectance_below_the_gap": 0.111, "electronic_polarisability_Å3_per_formula_unit": 38.1, "electronic_permittivity_tensor": [[4.13, 0, 0], [0, 4.13, 0], [0, 0, 3.71]], "born_charges_e": [{"site": "Sr1", "mean": 2.41, "tensor": [[2.62, 0, 0], [0, 2.62, 0], [0, 0, 1.98]]}, {"site": "Sr2", "mean": 2.86, "tensor": [[2.72, -0.06, 0], [0.06, 2.72, 0], [0, 0, 3.15]]}, {"site": "Sr3", "mean": 2.51, "tensor": [[2.67, -0.14, 0], [0.14, 2.67, 0], [0, 0, 2.19]]}, {"site": "Ta1", "mean": 5.83, "tensor": [[6.21, -0.19, 0], [0.19, 6.21, 0], [0, 0, 5.06]]}, {"site": "Ta2", "mean": 6.93, "tensor": [[7.48, 0.33, 0], [-0.33, 7.48, 0], [0, 0, 5.83]]}, {"site": "O1", "mean": -2.83, "tensor": [[-1.87, 0, 0], [0, -4.12, -1.74], [0, -1.51, -2.51]]}, {"site": "O2", "mean": -2.34, "tensor": [[-1.68, 0.35, 0.19], [0.4, -3.22, -0.66], [0.31, -0.8, -2.12]]}, {"site": "O3", "mean": -2.69, "tensor": [[-1.76, -0.09, -0.05], [-0.17, -3.94, -1.49], [-0.12, -1.36, -2.37]]}]}, "ground_state": {"method": "r²SCAN", "program": "dft", "energy_above_hull_meV_per_atom": 0, "magnetic_order": "none"}, "notes_on_the_results": {"notes": ["The field's k-mesh was a little too coarse. So HSE06's response is corrected by two thirds of the change that r²SCAN shows from that mesh to a converged one, since HSE06's electronic permittivity changed by about that share in our tests. Uncorrected, the mean electronic permittivity is 3.97.", "The remaining notes are on the crystal's structure and ground state.", "Learned potentials relaxed some other structures of this formula and put them higher, and DFT didn't calculate them, so one may still be lower."]}, "run_times": {"this_property": ["HSE06 single point (48 atoms, 9 k-points): 39 s on 16 vCPUs (AMD EPYC).", "HSE06 DFPT permittivity and Born charges with their ground state (48 atoms, 9 k-points): 9.5 min on 32 vCPUs (AMD EPYC).", "r²SCAN DFPT permittivity and Born charges with their ground state (48 atoms, 9 k-points): 2.0 min on 16 vCPUs (AMD EPYC).", "r²SCAN DFPT permittivity and Born charges with their ground state (48 atoms, 16 k-points, further k-points of its own for the field's response): 63 s on 16 vCPUs (AMD EPYC).", "Together these used 6.1 vCPU-hours."]}}